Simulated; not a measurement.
{"defect": "a vacancy of N", "place": "4.3 Å inside the electrode from interface 1", "stack": "amorphous HfO₂ between TiN(001) electrodes with 5.2 more O per nm²", "series": ["A vacancy of N, in a stack of amorphous HfO₂ between TiN(001) electrodes with 5.2 more O per nm², by its depth"], "model": "The clean cell has 301 atoms and an area of 116 Å², with sides of 10.8 and 10.8 Å. It repeats the electrode and the oxide with no vacuum, so it's a shorted capacitor with two interfaces, whose outer planes of metal are 20.0 Å apart. The electrode is 5 atomic planes of rock-salt TiN(001). It has r²SCAN's lattice. The oxide has 6 O atoms beyond its formula for each interface. So thin a glass lies partly in layers along the electrodes. In r²SCAN this glass's bands lie about 0.3 eV higher in its middle than near its faces, which a charged defect feels, and which the given edges average out. The learned potential PET-MAD melted the oxide and cooled it over 19 ps to its bulk's density, with springs that kept the electrode whole and the layers from mixing. r²SCAN took the lowest of 3 such stacks, tried 14 local disturbances on it (none of the last round lowered it by over 0.06 eV), and relaxed its atoms and period. It is one model, and a real interface has many structures. A barrier comes from a straight line through the oxide's inner potentials, extended towards the metal, though in a glass they can bend. ", "method": "Plane-wave PAW DFT, with waves that fade out about a cutoff of 510 eV and end at 561, a shifted 2×2×1 k-mesh and 0.2 eV of Gaussian smearing, extrapolated to none. The meta-GGA r²SCAN relaxed all the atoms. The screened hybrid HSE06, the meta-GGA LAK and the GGA PBEsol are single points on its structures. Each functional's last run had a search for lower electronic states, and a free spin unless a note says otherwise. A hybrid gives the oxide the widest gap of these, and is the least suited to the metal. The learned potential PET-MAD relaxed 16 starts at this site. r²SCAN relaxed 1 of the resulting forms. Before r²SCAN's lowest form was chosen, another learned potential relaxed 64 distortions of the best so far, and r²SCAN relaxed 1 of the new forms that it gave. The lattice is the clean stack's. Every formation energy includes r²SCAN's step to a 4×4×1 mesh, which is +0.04 eV. The oxide's band edges are its bulk's in the same functional, lined up by the potential at its inner atoms. A glass's lie in the tails of its bands. The cell is neutral, so any charge on the defect comes from the electrodes, whose Fermi level sets it. Every value is for this cell's 8.6 × 10¹³ defects per cm², with no correction to a lone defect. Inside the oxide that density favours smaller charges, lowers a positive defect's levels and raises a negative one's. No value has vibrations or temperature.", "known_errors": "Against 10 measured barriers for electrons, in stacks with stoichiometric interfaces, HSE06 was 1.34 eV off on average (42% of their size), mostly too low. That failed our check, as it did no better between like cases than predicting no change. Against 8 measured barriers for electrons, in stacks with oxidised interfaces, HSE06 was 0.80 eV off on average (25% of their size), mostly too low. That failed our check, as it did no better between like cases than predicting no change. A defect's shift of the barrier had the measured sign in 9 of 9 cases in HSE06, as a median over sites, though 7 of those medians were under 0.1 eV. No formation energy or size of a shift was checked. Where this model's barriers differ from a real gate's, a defect inside the oxide can take another charge there, and its energy differs by about its charge times that. In r²SCAN, doubling the cell's area (at one k-point) lowered the formation energies of charged defects inside the oxide by 0.07 to 0.21 eV in HfO₂ (four cases, averaging 3.5% of their mean size) and by 0.4 to 0.5 eV in SiO₂ (three, 23%). It moved two in amorphous Al₂O₃ by −0.1 and +0.7 eV, the second of which had rebuilt the small cell's glass, and two at an interface by up to 0.06 eV. A harder search, from other random starts, agreed within 0.02 eV in 22 of 23 sampled cases, and lowered one O vacancy in a glass by 1.4 eV (23%). Both used only PET-MAD. Further starts from another learned potential lowered 5 of 50 cases by over 0.1 eV, by a median of 0.4 eV (19%) and up to 4.8, and the method says whether this case had those. No search annealed, so a lower form can still be missed, above all in a glass.", "notes": ["In r²SCAN Ti76, Ti104 and Ti129 have moved in a chain, so in effect one Ti has left its site, 4.3 Å inside the electrode from interface 1, for a place 6.6 Å away and 2.0 Å from the electrode's outer plane at interface 1. So the values are of the defect together with that rearrangement.", "In r²SCAN the bonding also changed over 5 Å from the defect (8 bonds), which is particular to this model, and the bands' shifts include that dipole. Atoms there moved by up to 2.6 Å, so in another cell the energy could differ by half an eV or more.", "The barrier's shift is this form's, and not the defect's in general. In r²SCAN another form, in which no atom has left its site, is 1.06 eV higher, and at this cell's density shifts it by +0.03 eV instead of −0.29."], "conventions": "A formation energy exchanges atoms with N₂ molecules. Edges and peaks count from the Fermi level, and the near atoms' places from the defect, with z rising through the oxide from interface 1 to 2. The barrier runs from the Fermi level to the oxide's conduction edge. The bands' shift fades towards a far electrode because the two are shorted. The barrier's shift follows that of the bands back to the nearer interface, and a positive one raises the electrode's effective work function.", "the_site_in_the_clean_stack_in_r²SCAN": [{"atom": "N69", "bonds_angstrom": ["Ti 2.10", "Ti 2.11", "Ti 2.11", "Ti 2.12", "Ti 2.12", "Ti 2.12"], "bader_charge": -1.85}], "shift_of_that_barrier_eV": {"HSE06": -0.34, "LAK": -0.3, "r²SCAN": -0.29, "PBEsol": -0.25}, "agreement_of_the_functionals": {"formation_energy": "the same sign in all, with a spread of 0.25 eV, or 11% of its mean size", "shift_of_the_barrier": "the same sign in all, with a spread of 0.09 eV, or 31% of its mean size"}, "relaxed_structure": {"r²SCAN": {"bonds_angstrom": {"Ti73": {"N61": 2.1, "N91": 2.11, "N70": 2.13}, "Ti76": {"N98": 2.04, "N127": 2.11, "N99": 2.11, "N85": 2.14, "N103": 2.19}, "Ti72": {"N60": 2.02, "N68": 2.05, "N90": 2.11, "N61": 2.13}, "Ti49": {"N17": 1.94, "N47": 2.14, "N39": 2.14}, "Ti77": {"N59": 2.02, "N75": 2.08, "N47": 2.12, "N70": 2.14}, "Ti101": {"N121": 2.05, "N98": 2.08, "N99": 2.1, "N90": 2.12, "N91": 2.14}}, "distances_across_the_vacancy_angstrom": {"Ti72–Ti49": {"now": 3.14, "clean": 2.97}, "Ti73–Ti49": {"now": 3.14, "clean": 2.98}, "Ti73–Ti101": {"now": 3.09, "clean": 2.98}, "Ti73–Ti72": {"now": 3.11, "clean": 2.98}, "Ti73–Ti77": {"now": 3.1, "clean": 2.98}, "Ti76–Ti72": {"now": 5.12, "clean": 2.99}}, "new_bonds_between_host_atoms_angstrom": {"Ti76–N85": 2.14, "Ti76–N99": 2.11, "Ti76–N103": 2.19, "Ti76–N127": 2.11, "Ti104–N111": 2.03, "Ti104–N121": 2.19, "Ti104–N122": 2.11, "Ti104–O287": 2.05, "Ti129–O188": 2.07, "Ti129–O192": 2.17, "Ti129–O216": 1.97}, "broken_bonds_angstrom": {"N46–Ti76": 4.74, "N56–Ti76": 3.64, "N68–Ti76": 4.68, "N75–Ti104": 4.82, "N85–Ti104": 4.8, "N98–Ti104": 3.7, "N99–Ti129": 4.61, "N103–Ti104": 3.67, "N111–Ti129": 4.62, "N122–Ti129": 3.63, "N127–Ti129": 3.66, "Hf191–O268": 2.84}, "largest_move_of_a_host_atom_angstrom": {"within 5 Å": 3.05, "beyond": 2.59}, "near_atoms_angstrom": {"Ti73": [-0.4, 2.12, 0.03], "Ti77": [-2.14, -0.45, -0.04], "Ti49": [0.06, -0.03, -2.22], "Ti72": [2.19, 0.39, 0.04], "Ti101": [0.01, -0.02, 2.24], "N99": [-2.05, -0.4, 2.11], "N38": [2.07, 0.4, -2.1], "N61": [1.68, 2.46, -0.01], "N39": [-0.39, -2.12], "N70": [-2.48, 1.66, -0.02], "N47": [-2.05, -0.41, -2.16], "N91": [-0.4, 2.08, 2.14], "N75": [-1.71, -2.49, -0.05], "N98": [0.42, -2.05, 2.18], "N68": [2.55, -1.62, -0.02], "N90": [0.42], "N46": [0.45, -2.05, -2.25], "Ti76": [-1.58, -2.45, 2.01], "N17": [-0.01, 0.02, -4.16], "N59": [-4.12, -0.81, -0.04], "N62": [-0.81, 4.16, -0.02], "N60": [4.16, 0.83, 0.0], "N121": [0.0, 0.0, 4.29], "N127": [-1.68, -2.5, 4.11], "N85": [-1.23, -4.56], "N103": [-3.73, -2.9]}}}, "other_minima_without_the_electronic_search": {"r²SCAN": [{"eV_higher": 1.06}]}, "electrons": {"HSE06": {"bader_charges": {"Ti73": 1.42, "Ti76": 1.94, "Ti72": 1.67, "Ti49": 1.82, "Ti77": 1.66, "Ti101": 1.7}, "their_changes_from_the_clean_stack": {"Ti73": -0.43, "Ti76": 0.1, "Ti72": -0.17, "Ti49": -0.14, "Ti77": -0.2, "Ti101": -0.26}, "spin_on_the_near_atoms_muB": 0.1, "shift_of_the_oxide's_bands_eV_by_distance_from_that_interface": {"4 Å": -0.28, "7 Å": -0.24, "10 Å": -0.17, "13 Å": -0.13, "16 Å": -0.07}}, "LAK": {"bader_charges": {"Ti73": 1.37, "Ti76": 1.97, "Ti72": 1.71, "Ti49": 1.84, "Ti77": 1.7, "Ti101": 1.73}, "their_changes_from_the_clean_stack": {"Ti73": -0.51, "Ti76": 0.09, "Ti72": -0.16, "Ti49": -0.13, "Ti77": -0.18, "Ti101": -0.24}, "spin_on_the_near_atoms_muB": 0.0, "shift_of_the_oxide's_bands_eV_by_distance_from_that_interface": {"4 Å": -0.25, "7 Å": -0.21, "10 Å": -0.15, "13 Å": -0.11, "16 Å": -0.05}}, "r²SCAN": {"bader_charges": {"Ti73": 1.38, "Ti76": 1.9, "Ti72": 1.64, "Ti49": 1.77, "Ti77": 1.63, "Ti101": 1.66}, "their_changes_from_the_clean_stack": {"Ti73": -0.43, "Ti76": 0.09, "Ti72": -0.17, "Ti49": -0.14, "Ti77": -0.19, "Ti101": -0.25}, "spin_on_the_near_atoms_muB": 0.0, "shift_of_the_oxide's_bands_eV_by_distance_from_that_interface": {"4 Å": -0.24, "7 Å": -0.2, "10 Å": -0.14, "13 Å": -0.1, "16 Å": -0.05}}, "PBEsol": {"bader_charges": {"Ti73": 1.35, "Ti76": 1.79, "Ti72": 1.55, "Ti49": 1.67, "Ti77": 1.54, "Ti101": 1.56}, "their_changes_from_the_clean_stack": {"Ti73": -0.36, "Ti76": 0.08, "Ti72": -0.16, "Ti49": -0.14, "Ti77": -0.18, "Ti101": -0.24}, "spin_on_the_near_atoms_muB": 0.0, "shift_of_the_oxide's_bands_eV_by_distance_from_that_interface": {"4 Å": -0.2, "7 Å": -0.17, "10 Å": -0.12, "13 Å": -0.08, "16 Å": -0.04}}}, "run_times": ["search of the defect's forms with the learned potential PET-MAD (300 atoms): 146 s on 16 vCPUs (AMD EPYC).", "relaxation with r²SCAN, 4 runs (300 to 301 atoms): 154 to 650 s each on 16 vCPUs (AMD EPYC, Intel Xeon).", "single point with r²SCAN, 4 runs (300 to 301 atoms): 286 to 1,275 s each on 32 vCPUs (AMD EPYC).", "relaxations with a learned potential, and not DFT (300 atoms): 12 s on one shared H100.", "single point with HSE06, 2 runs (300 to 301 atoms): 254 to 475 s each on one H200.", "single point with LAK, 2 runs (300 to 301 atoms): 704 to 1,308 s each on 32 vCPUs (AMD EPYC).", "single point with PBEsol, 2 runs (300 to 301 atoms): 631 to 709 s each on 32 vCPUs (AMD EPYC)."]}